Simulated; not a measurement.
{"molecule": "W(OH)4", "what": "How tetrahydroxotungsten ionises, takes up an electron and breaks into ions, in the gas", "formula": "H4O4W", "ligands": {"OH": "hydroxo"}, "about": "Each species is calculated as one molecule in vacuum, in its lowest form found. Molecules are chosen to fill series, and some have never been made.", "series": ["The ions of M(OH)4, in the gas", "The ions of WX4, in the gas", "The ions of WF₄₋ₙ(OH)ₙ, in the gas", "The ions of WCl₄₋ₙ(OH)ₙ, in the gas", "The ions of W(OH)ₙ, in the gas", "Ions by the loss of OH from M(OH)4, in the gas", "Ions by the loss of X from WX4, in the gas", "Ions by the loss of OH from W(OH)ₙ, in the gas"], "method": {"program": "PySCF 2.15.1, with density fitting. Our own code converges most of its orbitals, by direct minimisation, moves the atoms, and does some of its sums in a faster order.", "structures": "Relaxed in ωB97X-D3(BJ) and def2-TZVP (def2-SVP on C and H past 12 atoms), with core potentials beyond Kr, and with diffuse s and p functions for an anion. Differences of its forces gave the harmonic vibrations. Hirshfeld's charges and spins rest on spherical, spin-restricted Hartree–Fock atoms in their ground configurations, with fractional fillings.", "search": "A neutral's shapes, conformers and spins were searched with the learned potential OrbMol-v2, and then with DFT. Each ion was relaxed in its likely spins, first in def2-SVP, from the neutral's structure, from forms that the potential proposed and, with up to 8 atoms, from stretched and bent ones. It's the lowest form that any start reached, even if its bonds changed. Other isomers weren't searched for, and may lie lower.", "energies": "Differences of single points on those structures, with all electrons and scalar relativity (X2C), in x2c-TZVPPall with diffuse s, p and d functions (on H, x2c-TZVPall with a diffuse s). Each electronic state is the lowest found in ωB97X-D3(BJ), and the other methods start from it. Open shells are unrestricted, and so is a singlet where that was found to lower it. The main method is ωB97M-V, whose VV10 term is added after convergence, and B2GP-PLYP is a double hybrid. Each species has the spin that is lowest in ωB97M-V, unless all three other functionals put another lower. PBE0, and r²SCAN more so, tend to spread a hole or an extra electron too widely, which makes such ions too stable. An anion counts only if it holds its electron, in ωB97M-V and at its own structure, since the energy of one that doesn't depends on the basis.", "CCSD(T)": "On BHandHLYP's determinant of the same state, in x2c-QZVPPall with diffuse s to f functions (on H, x2c-TZVPPall with diffuse s and p). The empty orbitals are cut to the natural ones with fillings over about 10⁻⁴, and MP2 adds the rest. The valence is correlated, with the outer core of groups 1 to 12 and the filled d shell of groups 13 and 14. It isn't extrapolated to a complete basis.", "shared_terms": "Every method's value includes the same spin–orbit shift, from two-component X2C with Boettger's screening, in a split-valence basis, with 30% exact and 70% non-collinear Slater exchange, whose spin part is scaled where a transition metal's spin would otherwise change. In tests that scaling itself lowered a state by up to 0.14 eV (2% of an ionisation energy), and which states had it isn't recorded. The shift can also miss much of a degenerate level's lowering, which matters most in small radicals of heavy metals. Adiabatic values and thresholds are for 0 K, with the same unscaled zero-point energies. Vertical ones have none. An affinity is positive where the anion lies below the neutral.", "neutrals_whose_search_was_refined_in_PBE0-D3(BJ)_in_dft": ["W(OH)4", "OH"]}, "checks_against_measurements": ["On 24 measured vertical ionisation energies of transition metals' compounds (d⁰ and d¹⁰ halides and oxides, metallocenes and two carbonyls), ωB97M-V is off by a mean of 0.22 eV (2.3%), which passes the limit of 5% that was set beforehand, as do its trends. It had no case like this one, so this counts as unchecked.", "On 23 measured adiabatic ionisation energies of transition metals' compounds (small oxides, carbonyls, Cp compounds and three monofluorides), ωB97M-V is off by a mean of 0.22 eV (2.9%), which passes the limit of 5% that was set beforehand, as do its trends. It had no case like this one, so this counts as unchecked.", "On 36 measured adiabatic electron affinities of transition metals' compounds (mostly oxides and carbonyls, with only two halides), ωB97M-V is off by a mean of 0.20 eV (9.8%), which passes the limit of 12% that was set beforehand, as do its trends. It had no case like this one, so this counts as unchecked.", "On 14 measured vertical detachment energies (two thirds of them of metal halides' closed-shell anions), ωB97M-V is off by a mean of 0.13 eV (2.7%), but that is too few to judge. It gave no value for 1 more. Its mean signed error is -2.0%, and its largest is 0.22 eV. Its differences between related molecules are 17% off, and 5 of the 5 that are clearly not zero have the right sign. The other methods' mean errors are PBE0-D3(BJ) 11.1% on 14, r²SCAN-D4 15.0% on 14, B2GP-PLYP-D3(BJ) 5.4% on 14, CCSD(T) 1.2% on 14.", "On 16 measured thresholds of dissociative ionisation (of halomethanes, three hydrides and three carbonyls), ωB97M-V is off by a mean of 0.25 eV (2.1%), which passes the limit of 3% that was set beforehand, as do its trends. It had no case like this one, so this counts as unchecked.", "Vertical affinities and the other thresholds have no check of their own."], "check_of_the_search": "120 of these molecules, of up to 25 atoms, were drawn at random and calculated again from other starts, with twice the search. Of 63 main-group ones, 59 kept their ionisation energies and adiabatic affinity within 0.05 eV (about 0.5% of an ionisation energy), and in 1 a value changed by over 0.2 eV or only one search found the ion. Of 57 with a transition metal, 54 kept their ionisation energies and adiabatic affinity within 0.05 eV (about 0.5% of an ionisation energy), and in none a value changed by over 0.2 eV or only one search found the ion.", "check_in_a_second_code": "Psi4 1.11 repeated ωB97M-V's single points for 56 small molecules drawn at random, from its own first guess and with no search for the electronic state. Of 99 adiabatic ionisation energies and affinities, 88 agree within 0.02 eV (about 0.2% of an ionisation energy, or 1% of an affinity), and 9 differ by over 0.1 eV. In 8 of those Psi4's total energies are the higher, as they would be if it stopped in a higher state. The median difference is 0.3 meV. ", "doubts": ["Some of these results are doubtful; see the notes after them."], "ionisation": {"vertical_ionisation_energy": {"eV": {"ωB97M-V": 7.4, "PBE0-D3(BJ)": 7.16, "r²SCAN-D4": 6.97, "B2GP-PLYP-D3(BJ)": 7.21, "CCSD(T)": 7.33}, "agreement": "They agree on its sign, and span 0.43 eV (6% of ωB97M-V's).", "of_which_eV": {"spin–orbit": 0.06}}, "adiabatic_ionisation_energy": {"eV": {"ωB97M-V": 6.66, "PBE0-D3(BJ)": 6.46, "r²SCAN-D4": 6.4, "B2GP-PLYP-D3(BJ)": 6.57, "CCSD(T)": 6.74}, "agreement": "They agree on its sign, and span 0.34 eV (5% of ωB97M-V's).", "of_which_eV": {"zero-point": -0.01, "spin–orbit": 0.0}}, "the_ion's_relaxation_from_the_neutral's_structure_in_ωB97M-V_eV": -0.68, "the_orbital_that_is_emptied_in_ωB97M-V": {"percent_on": {"W 5d": 69, "W 6s": 24, "O 2p": 6}, "rms_radius_Å": 1.4, "without_that_electron_it_is_a": "doublet"}}, "attachment": {"adiabatic_electron_affinity": {"eV": {"ωB97M-V": 0.81, "PBE0-D3(BJ)": 0.64, "r²SCAN-D4": 0.54, "B2GP-PLYP-D3(BJ)": 0.71, "CCSD(T)": 0.89}, "agreement": "They agree on its sign, and span 0.35 eV (43% of ωB97M-V's).", "of_which_eV": {"zero-point": 0.02, "spin–orbit": -0.01}}, "anion's_vertical_detachment_energy": {"eV": {"ωB97M-V": 1.5, "PBE0-D3(BJ)": 1.45, "r²SCAN-D4": 1.27, "B2GP-PLYP-D3(BJ)": 1.41, "CCSD(T)": 1.47}, "agreement": "They agree on its sign, and span 0.23 eV (15% of ωB97M-V's).", "of_which_eV": {"spin–orbit": -0.02}}, "the_extra_electron's_orbital_in_the_relaxed_anion_in_ωB97M-V": {"percent_on": {"W 5d": 76, "O 2p": 10, "H 1s": 7, "beyond the free atoms' filled and partly filled shells": 5}, "rms_radius_Å": 1.4, "without_that_electron_it_is_a": "singlet"}, "notes": ["At the neutral's structure, W(OH)4⁻ isn't bound in these calculations, so no vertical affinity is given."]}, "breaking": {"a_threshold_is": "The least energy that an electron has to bring, for two parts at rest in their lowest forms. An ion can appear later than that, since no barrier or rate of breaking is calculated, and attachment happens only at the molecule's resonances, which aren't calculated either. A negative threshold means that the step gives out energy. To break a bond into neutrals or an ion pair, an electron usually has to excite the molecule first, which can take several eV more than the energy given. Only the breaks that are listed were calculated, and another, such as one within a ligand or the loss of H2 or HX, may need less.", "breaks": [{"parts": [{"species": "W(OH)3", "name": "trihydroxotungsten", "spins": {"W(OH)3": "quartet", "W(OH)3⁺": "singlet", "W(OH)3⁻": "triplet"}, "in_ωB97M-V_eV": {"adiabatic ionisation energy": 6.21, "adiabatic electron affinity": 0.84}}, {"species": "OH", "name": "hydroxyl radical", "spins": {"OH": "doublet", "OH⁺": "triplet", "OH⁻": "singlet"}, "in_ωB97M-V_eV": {"adiabatic ionisation energy": 12.98, "adiabatic electron affinity": 1.7}}], "thresholds": [{"bond dissociation energy at 0 K": "W(OH)4 → W(OH)3 + OH", "eV": {"ωB97M-V": 4.45, "PBE0-D3(BJ)": 4.22, "r²SCAN-D4": 4.44, "B2GP-PLYP-D3(BJ)": 4.5, "CCSD(T)": 4.42}, "agreement": "They agree on its sign, and span 0.28 eV (6% of ωB97M-V's).", "of_which_eV": {"zero-point": -0.14, "spin–orbit": 0.06}}, {"dissociative ionisation": "e⁻ + W(OH)4 → W(OH)3⁺ + OH + 2 e⁻", "eV": {"ωB97M-V": 10.66, "PBE0-D3(BJ)": 10.68, "r²SCAN-D4": 10.82, "B2GP-PLYP-D3(BJ)": 10.68, "CCSD(T)": 10.72}, "agreement": "They agree on its sign, and span 0.16 eV (2% of ωB97M-V's).", "of_which_eV": {"zero-point": -0.16, "spin–orbit": -0.08}, "dissociation_energy_of_W(OH)4⁺_into_these_in_ωB97M-V_eV": 4.0}, {"dissociative ionisation": "e⁻ + W(OH)4 → W(OH)3 + OH⁺ + 2 e⁻", "eV": {"ωB97M-V": 17.42, "PBE0-D3(BJ)": 17.18, "r²SCAN-D4": 17.43, "B2GP-PLYP-D3(BJ)": 17.43, "CCSD(T)": 17.34}, "agreement": "They agree on its sign, and span 0.25 eV (1% of ωB97M-V's).", "of_which_eV": {"zero-point": -0.18, "spin–orbit": 0.06}, "dissociation_energy_of_W(OH)4⁺_into_these_in_ωB97M-V_eV": 10.77}, {"dissociative attachment": "e⁻ + W(OH)4 → W(OH)3⁻ + OH", "eV": {"ωB97M-V": 3.61, "PBE0-D3(BJ)": 3.47, "r²SCAN-D4": 3.64, "B2GP-PLYP-D3(BJ)": 3.68, "CCSD(T)": 3.44}, "agreement": "They agree on its sign, and span 0.24 eV (7% of ωB97M-V's).", "of_which_eV": {"zero-point": -0.17, "spin–orbit": 0.08}, "dissociation_energy_of_W(OH)4⁻_into_these_in_ωB97M-V_eV": 4.41}, {"dissociative attachment": "e⁻ + W(OH)4 → W(OH)3 + OH⁻", "eV": {"ωB97M-V": 2.74, "PBE0-D3(BJ)": 2.64, "r²SCAN-D4": 2.82, "B2GP-PLYP-D3(BJ)": 2.76, "CCSD(T)": 2.64}, "agreement": "They agree on its sign, and span 0.18 eV (7% of ωB97M-V's).", "of_which_eV": {"zero-point": -0.14, "spin–orbit": 0.06}, "dissociation_energy_of_W(OH)4⁻_into_these_in_ωB97M-V_eV": 3.55}, {"ion pair": "e⁻ + W(OH)4 → W(OH)3⁺ + OH⁻ + e⁻", "eV": {"ωB97M-V": 8.96, "PBE0-D3(BJ)": 9.1, "r²SCAN-D4": 9.2, "B2GP-PLYP-D3(BJ)": 8.95, "CCSD(T)": 8.94}, "agreement": "They agree on its sign, and span 0.26 eV (3% of ωB97M-V's).", "of_which_eV": {"zero-point": -0.16, "spin–orbit": -0.08}}]}], "notes": ["In ωB97M-V the lowest dissociative ionisation here is e⁻ + W(OH)4 → W(OH)3⁺ + OH + 2 e⁻, at 10.66 eV. It's the lowest in the other methods too.", "In ωB97M-V the lowest dissociative attachment here is e⁻ + W(OH)4 → W(OH)3 + OH⁻, at 2.74 eV. It's the lowest in the other methods too."]}, "structures": [{"species": "W(OH)4", "spin": "singlet", "spins_relaxed": ["singlet", "triplet"], "electronic_energies_of_other_low_spins_over_this_one_eV": {"triplet": {"ωB97M-V": 0.38, "PBE0-D3(BJ)": 0.28, "r²SCAN-D4": 0.34, "B2GP-PLYP-D3(BJ)": 0.42}}, "in_ωB97X-D3(BJ)": {"parts": [{"part": "W", "count": 1, "Hirshfeld_charge_e": 0.53}, {"part": "OH", "count": 4, "distances_Å": {"W–O": 1.873}, "Hirshfeld_charge_e": -0.13}], "angles_degrees": {"O–W–O": [91, 95, 152]}, "zero_point_energy_eV": 1.459, "atoms_Å": "W 0.000 0.000 0.000; O 0.727 -0.029 -1.726; H 0.369 -0.373 -2.544; O 1.648 -0.475 0.754; H 2.090 -0.146 1.536; O -1.342 1.243 -0.405; H -1.283 2.175 -0.614; O -1.038 -0.739 1.374; H -1.209 -1.653 1.600"}}, {"species": "W(OH)4⁺", "spin": "doublet", "⟨S²⟩_in_ωB97M-V": 0.75, "starts_relaxed": {"by the learned potential": 34, "by DFT": 3}, "in_ωB97X-D3(BJ)": {"parts": [{"part": "W", "count": 1, "Hirshfeld_charge_e": 1.0, "Hirshfeld_spin": 0.78}, {"part": "OH", "count": 4, "distances_Å": {"W–O": 1.828}, "Hirshfeld_charge_e": 0.0, "Hirshfeld_spin": 0.06}], "angles_degrees": {"O–W–O": [97, 101, 132]}, "zero_point_energy_eV": 1.447, "atoms_Å": "W 0.000 0.000 0.000; O 0.626 -0.296 -1.692; H 0.365 -0.800 -2.471; O 1.606 -0.100 0.867; H 2.068 0.365 1.574; O -1.162 1.381 -0.286; H -1.128 2.344 -0.340; O -1.069 -0.984 1.109; H -1.308 -1.909 1.238"}}, {"species": "W(OH)4⁻", "spin": "doublet", "⟨S²⟩_in_ωB97M-V": 0.75, "spins_relaxed": ["doublet", "quartet"], "starts_relaxed": {"by the learned potential": 68, "by DFT": 6}, "in_ωB97X-D3(BJ)": {"parts": [{"part": "W", "count": 1, "Hirshfeld_charge_e": 0.17, "Hirshfeld_spin": 0.81}, {"part": "OH", "count": 4, "distances_Å": {"W–O": 1.97}, "Hirshfeld_charge_e": -0.29, "Hirshfeld_spin": 0.05}], "angles_degrees": {"O–W–O": [90, 180]}, "zero_point_energy_eV": 1.438, "atoms_Å": "W 0.000 0.000 0.000; O 1.262 0.328 -1.477; H 0.851 0.798 -2.211; O 1.434 -0.875 1.029; H 2.269 -0.893 0.550; O -1.432 0.882 -1.026; H -2.265 0.905 -0.544; O -1.263 -0.333 1.475; H -0.852 -0.802 2.208"}}], "notes_on_the_results": {"doubts": ["The doublet of W(OH)3 lies too close to its quartet to be sure of its spin.", "In the reference determinant of B2GP-PLYP-D3(BJ), W(OH)3⁻ is a mixture of spins (⟨S²⟩ is 2.36, against 2.00 for a pure triplet), which makes B2GP-PLYP-D3(BJ) less sure."]}, "run_times": ["ωB97X-D3(BJ) relaxations of a neutral species, with its vibrations, and its single points in four functionals and with spin–orbit coupling, and its ions at that structure, its Hartree–Fock orbitals and its dipole in small fields, in PySCF (9 atoms): 511 s on 8 vCPUs (AMD EPYC).", "CCSD(T) in a quadruple-zeta basis, in PySCF, 11 runs (7 to 9 atoms): 233 to 2,263 s each on 16 vCPUs (AMD EPYC, Intel Xeon).", "search over the ions' shapes, conformers and spins, with the learned potential OrbMol-v2, 2 runs (7 to 9 atoms): 65 to 66 s each on 4 vCPUs (AMD EPYC).", "ωB97X-D3(BJ) relaxations of a cation, with its vibrations, and its single points in four functionals and with spin–orbit coupling, in PySCF (9 atoms): 697 s on 8 vCPUs (AMD EPYC).", "ωB97X-D3(BJ) relaxations of an anion, with its vibrations, and its single points in four functionals and with spin–orbit coupling, in PySCF (9 atoms): 1,451 s on 8 vCPUs (AMD EPYC).", "search over shapes, conformers and spins, with the learned potential OrbMol-v2 (7 atoms): 38 s on 4 vCPUs (AMD EPYC).", "ωB97X-D3(BJ) relaxations of a neutral species, with its vibrations, and its single points in four functionals and with spin–orbit coupling, and its ions at that structure, its Hartree–Fock orbitals and its dipole in small fields, in PySCF, 2 runs (2 to 7 atoms): 21 to 1,204 s each on 4 vCPUs (AMD EPYC).", "ωB97X-D3(BJ) relaxations of a cation, with its vibrations, and its single points in four functionals and with spin–orbit coupling, in PySCF, 2 runs (2 to 7 atoms): 16 to 870 s each on 4 vCPUs (AMD EPYC).", "ωB97X-D3(BJ) relaxations of an anion, with its vibrations, and its single points in four functionals and with spin–orbit coupling, in PySCF, 2 runs (2 to 7 atoms): 16 to 1,410 s each on 4 vCPUs (AMD EPYC).", "CCSD(T) in a quadruple-zeta basis, in PySCF, 3 runs (2 atoms): 8 s each on 4 vCPUs (AMD EPYC).", "a repeat of two charges' ωB97M-V single points, for the orbital between them, in PySCF (9 atoms): 57 s on 8 vCPUs (Intel Xeon)."]}